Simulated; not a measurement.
{"formula": "Sr3Pt4In7", "space_group": "C2/m", "property": "electric field gradients and quadrupole couplings", "method": {"name": "r²SCAN", "program": "dft", "known_error": "These runs use's own PAW data, which differ from the ground state's."}, "notes": ["The gradients are for atoms at rest. Vzz is the tensor's principal value of largest size. A coupling is the size of eQVzz/h, for the isotope's tabulated quadrupole moment Q (Stone, IAEA, INDC(NDS)-0833, 2021). A site's number counts its element's sites in the structure's order.", "Spin–orbit coupling is left out, which can move the gradients at and beside Pt and In. In our tests it moved some heavy elements' by next to nothing, and Bi's in Bi₂Se₃ by over half."], "caution": "Some of these results are doubtful; see the notes after them.", "structure": {"cell": {"a": 16.977, "b": 4.57, "c": 10.15, "beta": 123.04}, "sites": [["Sr", "2a", 0, 0, 0], ["Sr", "4i", 0.3071, 0, 0.298], ["Pt", "4i", 0.1192, 0, 0.8406], ["Pt", "4i", 0.3385, 0, 0.7193], ["In", "2c", 0, 0, 0.5], ["In", "4i", 0.1617, 0, 0.4294], ["In", "4i", 0.3178, 0, 0.97], ["In", "4i", 0.4972, 0, 0.7131]], "relaxed_in": "r²SCAN", "starting_structure": "a calculated one from the Alexandria database"}, "values": {"sites": {"Sr1": {"Vzz_1e21_V_per_m2": 2.56, "asymmetry": 0.37, "isotope": "87Sr", "quadrupole_coupling_size_MHz": 18.8, "highest_NQR_line_MHz": 3.1}, "Sr2": {"Vzz_1e21_V_per_m2": 5.5, "asymmetry": 0.38, "isotope": "87Sr", "quadrupole_coupling_size_MHz": 40.5, "highest_NQR_line_MHz": 6.67}, "Pt1": {"Vzz_1e21_V_per_m2": 21.8, "asymmetry": 0.4, "Vzz_axis": "at 77° to its shortest bond (to In)"}, "Pt2": {"Vzz_1e21_V_per_m2": -11.6, "asymmetry": 0.2, "Vzz_axis": "at 32° to its shortest bond (to In)"}, "In1": {"Vzz_1e21_V_per_m2": -7.68, "asymmetry": 0.02, "isotope": "115In", "quadrupole_coupling_size_MHz": 143, "highest_NQR_line_MHz": 23.9}, "In2": {"Vzz_1e21_V_per_m2": 11.3, "asymmetry": 0.04, "isotope": "115In", "quadrupole_coupling_size_MHz": 211, "highest_NQR_line_MHz": 35.1}, "In3": {"Vzz_1e21_V_per_m2": 7.85, "asymmetry": 0.86, "isotope": "115In", "quadrupole_coupling_size_MHz": 147, "highest_NQR_line_MHz": 22.9}, "In4": {"Vzz_1e21_V_per_m2": -10.3, "asymmetry": 0.94, "isotope": "115In", "quadrupole_coupling_size_MHz": 193, "highest_NQR_line_MHz": 29.7}}}, "ground_state": {"method": "r²SCAN", "program": "dft", "energy_above_hull_meV_per_atom": 33, "magnetic_order": "none"}, "notes_on_the_results": {"notes": ["By Löwdin's projections in the DFT code, Pt1's d orbitals hold 9.15 electrons, and dxy + dx²−y² − (dxz + dyz)/2 − dz² is −0.08, with z along the axis of Vzz; Pt2's d orbitals hold 9.12 electrons, and dxy + dx²−y² − (dxz + dyz)/2 − dz² is +0.04, with z along the axis of Vzz. These counts move charge from anions to cations, so they compare only between sites with like neighbours, and to about 0.03 electron. A positive imbalance makes Vzz more positive, but uneven p orbitals, which aren't counted, often outweigh it.", "The gradient at Pt1 and Pt2 is what is left of large parts that cancel.", "At Sr1, Sr2, In1, In2, In3 and In4, a coarser mesh of k-points may change the gradient by up to a quarter, or by 0.04 × 10²¹ V/m² where it is small.", "We haven't compared a gradient at Pt1 and Pt2 with measurement, so the known error doesn't cover it.", "Where the asymmetry is near 1, Vzz's sign and axis say little."]}, "run_times": {"this_property": ["r²SCAN single point with electric field gradients (14 atoms, 675 k-points): 68 s on 16 vCPUs (Intel Xeon).", "r²SCAN single point with electric field gradients on a coarser k-mesh as a check (14 atoms, 288 k-points): 1.9 min on 4 vCPUs (Intel Xeon).", "r²SCAN single point (14 atoms, 288 k-points): 23 s on 16 vCPUs (Intel Xeon).", "Together these used 32 vCPU-minutes."]}}